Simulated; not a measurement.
{"formula": "C5H8AgBrN2", "space_group": "C2/c", "property": "orbital make-up of the electronic states", "method": {"name": "r²SCAN+rVV10, with Löwdin's projections of the states", "program": "our DFT code", "known_error": "In our tests on 61 crystals, our DFT code and VASP agreed within 0.05 eV on a centre and 1 point on a share nine times in ten, but another choice of orbitals often changes a share by 10 to 60% of itself, and typically moves a centre by 0.1 eV, or by 0.3 for an early metal's d and 0.7 for a metal's p."}, "notes": ["Our DFT code projects the states on free atoms' orbitals, made orthogonal by Löwdin's method, and our own script averages over energy, so counts and shares are approximate.", "A shell's centre is the mean energy of the middle 80% of its filled states, over all its element's atoms, and its marks are the means around their 10% and 90% points. Its count includes its share of the bonds, so a formally empty shell has one too.", "Energies are from the valence-band top, and states are counted down to −12 eV. A shell may have gaps between its marks, so its centre is a mean and needn't be a level. Weight in a distant band can pull a mark far out, and the centre too.", "The shares of the highest filled and the lowest empty state are means over any states that are degenerate with them. Those within 0.3 eV can differ, since a flatter band nearby can outweigh that state.", "These states are calculated without spin–orbit coupling, which would split Br 4p.", "The remaining notes are on the crystal's structure and ground state.", "r²SCAN+rVV10 puts Cu's and Ag's filled d levels too high, so such a compound's gap is typically 0.6 to 1.1 eV too narrow, and can close."], "caution": "Some of these results are doubtful; see the notes after them.", "values": {"filled_shells": {"Ag 4d": {"electrons_per_atom": 9.9, "centre_eV": -2.09, "lower_mark_eV": -3.6, "upper_mark_eV": -0.4}, "C 2p": {"electrons_per_atom": 2.9, "centre_eV": -5.31, "lower_mark_eV": -9.5, "upper_mark_eV": -1.1}, "N 2p": {"electrons_per_atom": 3.5, "centre_eV": -5.17, "lower_mark_eV": -10.5, "upper_mark_eV": -1.3}, "H 1s": {"electrons_per_atom": 0.7, "centre_eV": -6.05, "lower_mark_eV": -10.6, "upper_mark_eV": -3.6}, "Br 4p": {"electrons_per_atom": 5.6, "centre_eV": -1.9, "lower_mark_eV": -3.5, "upper_mark_eV": -0.3}}, "shares_within_0.3_eV_of_the_valence_band_top_percent": {"Ag 4d": 36, "Br 4p": 34, "C 2p": 19, "N 2p": 8, "the rest": 3}, "shares_within_0.3_eV_of_the_conduction_band_bottom_percent": {"Br 4p": 20, "H 1s": 3, "C 2p": 3, "N 2p": 2, "Ag 4d": 1, "the rest": 71}, "shares_of_the_highest_filled_state_percent": {"Br 4p": 59, "Ag 4d": 39, "C 2p": 1, "the rest": 1}, "shares_of_the_lowest_empty_state_percent": {"Br 4p": 19, "H 1s": 4, "C 2p": 3, "N 2p": 3, "Ag 4d": 1, "the rest": 70}}, "structure": {"cell": {"a": 14.94, "b": 13.877, "c": 7.617, "beta": 109.16}, "sites": [["Ag", "8f", 0.0502, 0.0763, 0.1184], ["C", "8f", 0.0883, 0.4118, 0.5886], ["C", "8f", 0.1122, 0.233, 0.8749], ["C", "8f", 0.1433, 0.2938, 0.1491], ["C", "8f", 0.175, 0.3596, 0.7143], ["C", "8f", 0.1776, 0.357, 0.0488], ["N", "8f", 0.1026, 0.2165, 0.0388], ["N", "8f", 0.157, 0.3173, 0.8749], ["H", "8f", 0.028, 0.3628, 0.539], ["H", "8f", 0.0685, 0.4718, 0.6609], ["H", "8f", 0.0907, 0.1856, 0.7558], ["H", "8f", 0.1033, 0.4409, 0.468], ["H", "8f", 0.1464, 0.2979, 0.2923], ["H", "8f", 0.196, 0.301, 0.6405], ["H", "8f", 0.2167, 0.4234, 0.0853], ["H", "8f", 0.2356, 0.4078, 0.7667], ["Br", "8f", 0.1442, 0.0681, 0.4984]], "relaxed_in": "r²SCAN+rVV10", "starting_structure": "a measured one from the Crystallography Open Database"}, "ground_state": {"method": "r²SCAN+rVV10", "program": "our DFT code", "energy_above_hull_meV_per_atom": 186, "magnetic_order": "none"}, "notes_on_the_results": {"notes": ["What a shell has below the lowest energy that is counted, as in the 2s bands of N, O and F, is left out, so its count can be short. That limit may run through a band here, so the marks and centres of N 2p and H 1s may depend on it.", "The rest of the states lies in shells that aren't named, such as most elements' outer s, or in no orbital, as between the atoms. At the conduction-band bottom it is so large that the named shells are a poor description. Most metals' empty p shells aren't projected on, so their neighbours' counts and shares take in part of that weight."]}, "run_times": {"this_property": ["Our DFT code, r²SCAN+rVV10 single point with density of states (68 atoms, 36 k-points, 288-point k-mesh for the density of states): 1.9 min on 16 vCPUs (AMD EPYC)."]}}